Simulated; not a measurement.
{"formula": "LaY5Au4", "space_group": "P4/mmm", "property": "Bader charges", "method": {"name": "r²SCAN, with Bader's analysis of the density", "program": "our DFT code", "known_error": "In our tests on over 100 crystals, our DFT code's and VASP's mean charges of an element differed by 0.01 e in the median, and by about 0.3 e at most, in perchlorates, where our DFT code's match a calculation with all the electrons."}, "notes": ["Sites are numbered by element in the order of the structure's list, and are given only where an element's atoms differ by 0.05 e or more.", "A Bader charge is not an oxidation state: in a salt it's usually smaller, and in an alloy it also counts how the atoms share the space.", "Our own script averages the atoms' charges, and gives any maximum of the density on a bond between two like atoms of a non-metal or metalloid to those atoms.", "Electrons between the atoms, as in an electride, count as an atom's unless the density has a maximum there.", "The values leave out spin–orbit coupling."], "structure": {"cell": {"a": 3.589, "c": 19.916}, "sites": [["La", "1a", 0, 0, 0], ["Y", "1d", 0.5, 0.5, 0.5], ["Y", "2h", 0.5, 0.5, 0.1427], ["Y", "2h", 0.5, 0.5, 0.3203], ["Au", "2g", 0, 0, 0.227], ["Au", "2g", 0, 0, 0.4103]], "relaxed_in": "r²SCAN", "starting_structure": "a calculated one from the Alexandria database"}, "values": {"mean_charges_e": {"La": -0.26, "Y": 1.53, "Au": -1.85}, "charges_of_unlike_sites_e": {"Y1": 1.73, "Y2": 1.22, "Y3": 1.74, "Au1": -1.93, "Au2": -1.76}, "mean_basin_volumes_Å3": {"La": 40.3, "Y": 18.0, "Au": 31.6}}, "ground_state": {"method": "r²SCAN", "program": "our DFT code", "energy_above_hull_meV_per_atom": 72, "magnetic_order": "none"}, "run_times": {"this_property": ["Our DFT code, r²SCAN single point with Bader charges (10 atoms, 392 k-points): 28 s on 4 vCPUs (AMD EPYC)."]}}